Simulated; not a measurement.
{"formula": "MgSi(BO3)2", "space_group": "R-3", "property": "lattice thermal conductivity", "of": {"temperature_K": 600}, "method": {"name": "the phonons' Boltzmann equation with three-phonon, four-phonon and isotope scattering, and wave-like tunnelling between branches, on forces from r²SCAN", "program": "The DFT code, phono3py 4.13 and FourPhonon 1.3, with our own scripts for the force constants", "known_error": "In our test of r²SCAN near 300 K on 44 crystals that are bonded in three dimensions, it lay typically 13% above single crystals' measured values and 50% above polycrystals', and one in ten was off by a factor of 2."}, "notes": ["The conductivity is a mean over directions, for the perfect lattice as it is at 0 K, whether or not that survives to this temperature.", "The force constants were fitted to the forces in 142 randomly displaced supercells, with Born charges found by perturbation theory with r²SCAN.", "The strongest bonds set the cubic forces' share, which says little of a loosely held atom.", "The carriers' medians are weighted by the heat that each mode carries, and that of the free path needn't be the product of the other two. These medians follow whichever modes still carry the heat, so more scattering can raise them.", "Branches are counted from the lowest at each wavevector.", "The phonons' mesh has 1,089 wavevectors, and a listed mode's share of the heat is that of all its equivalent wavevectors together. The modes nearest Γ also stand for the longer waves that the mesh misses, so their shares, and those of the lowest frequencies, depend on the mesh.", "Tunnelling between branches is in the conductivity, and is left out of the shares of the heat and of the medians.", "The crystal is taken as perfectly ordered, and any mixing of its elements on one kind of site, as in a solid solution, would usually lower the conductivity, and greatly if their masses differ widely.", "Wavevectors q are in the reciprocal axes of the conventional cell.", "The remaining notes are on the crystal's structure and ground state.", "The gap in r²SCAN is typically 20 to 30% too narrow, by our tests."], "values": {"conductivity_W_per_m_K": 12, "conductivity_by_axis_W_per_m_K": {"a": 14, "b": 14, "c": 7.5}, "isotopically_pure_conductivity_W_per_m_K": 12, "conductivity_in_100_nm_grains_W_per_m_K": 9.5, "conductivity_by_axis_within_one_100_nm_grain_W_per_m_K": {"a": 11, "b": 11, "c": 5.8}, "frequency_below_which_heat_is_carried_in_100_nm_grains_cm-1": {"50%": 186, "90%": 441}, "percent_of_heat_by_the_lowest_three_branches_in_100_nm_grains": 72, "lattice_thermal_diffusivity_mm2_per_s": 2.8, "isochoric_heat_capacity_MJ_per_m3_K": 4.13, "heat_carriers": {"median_free_path_nm": 13, "median_speed_km_per_s": 5.6, "median_lifetime_ps": 2.3, "percent_of_heat_capacity_that_carries_half_the_heat": 1.8}, "frequency_below_which_heat_is_carried_cm-1": {"50%": 167, "90%": 404}, "percent_of_heat_by_frequency_cm-1": {"0 to 100": 24, "100 to 200": 39, "200 to 300": 18, "300 to 400": 9, "400 to 500": 4, "500 to 600": 2, "over 600": 5}, "percent_of_heat_by_branch": {"1": 24, "2": 29, "3": 24, "4": 2, "5": 2, "6": 2, "7 to 30": 17}, "modes_that_carry_the_most_heat": [{"branch": 3, "at": "q = (1/11, 0, 0)", "equivalent_wavevectors": 6, "frequency_cm-1": 91, "speed_km_per_s": 12, "lifetime_ps": 7.7, "percent_of_heat": 4.5}, {"branch": 2, "at": "q = (1/11, 0, 0)", "equivalent_wavevectors": 6, "frequency_cm-1": 56, "speed_km_per_s": 7.2, "lifetime_ps": 12, "percent_of_heat": 2.7}, {"branch": 2, "at": "q = (1/11, 0, 1/3)", "equivalent_wavevectors": 6, "frequency_cm-1": 67, "speed_km_per_s": 6.2, "lifetime_ps": 16, "percent_of_heat": 2.4}, {"branch": 3, "at": "q = (0, 0, 1/3)", "equivalent_wavevectors": 2, "frequency_cm-1": 68, "speed_km_per_s": 8.4, "lifetime_ps": 17, "percent_of_heat": 2.1}, {"branch": 1, "at": "q = (0, 1/11, 1/3)", "equivalent_wavevectors": 6, "frequency_cm-1": 69, "speed_km_per_s": 6.2, "lifetime_ps": 13, "percent_of_heat": 2.0}, {"branch": 3, "at": "q = (0, 1/11, 1/3)", "equivalent_wavevectors": 6, "frequency_cm-1": 99, "speed_km_per_s": 9.7, "lifetime_ps": 4.5, "percent_of_heat": 1.6}, {"branch": 3, "at": "q = (1/11, 0, 1/3)", "equivalent_wavevectors": 6, "frequency_cm-1": 107, "speed_km_per_s": 10, "lifetime_ps": 3.7, "percent_of_heat": 1.5}, {"branch": 2, "at": "q = (1/11, 1/11, 1/3)", "equivalent_wavevectors": 6, "frequency_cm-1": 102, "speed_km_per_s": 6.9, "lifetime_ps": 9.6, "percent_of_heat": 1.4}], "heat_capacity_weighted_anharmonic_linewidth_percent_of_frequency": 1.7, "cubic_forces_at_classical_thermal_displacements_percent_of_harmonic": 15, "four_phonon_percent_of_heat_carrying_phonons_scattering": 7, "tunnelling_percent_of_conductivity": 6}, "structure": {"cell": {"a": 4.486, "c": 14.096}, "sites": [["Mg", "3a", 0, 0, 0], ["Si", "3b", 0, 0, 0.5], ["B", "6c", 0, 0, 0.2388], ["O", "18f", 0.0106, 0.3794, 0.9079]], "relaxed_in": "r²SCAN", "starting_structure": "a calculated one from the Alexandria database"}, "ground_state": {"method": "r²SCAN", "program": "dft", "energy_above_hull_meV_per_atom": 61, "magnetic_order": "none"}, "notes_on_the_results": {"notes": ["The conductivity would be 8% higher without four-phonon scattering, and 1% higher in the relaxation-time approximation.", "Our own correction for the longest sound waves, which phono3py's mesh samples poorly, gives 9% of the conductivity.", "The grains' walls are taken to scatter every phonon. The conductivity in grains includes 0.68 W/(m K) of tunnelling, which was calculated again with the walls' scattering added to the modes' widths. The values by axis within one grain include tunnelling.", "Tunnelling isn't calculated again for the mean values without four-phonon scattering and with one isotope of each element, but is held at 0.68 W/(m K).", "By the fitted force constants, the lowest optical mode at Γ is 296 cm⁻¹, moving the atoms mostly perpendicular to c, with 75% of its kinetic energy on Mg and 22% on O; and the lowest mode of the waves that double the cell, at q = (0, 0, 3/2), is 128 cm⁻¹, moving the atoms mostly perpendicular to c, with 65% of its kinetic energy on O, 21% on Si and 14% on B. A mode can be low because its atoms are heavy, so these shares needn't show which atom is held most loosely.", "A separate calculation of its harmonic spectrum, by frozen waves, found no imaginary mode at its own wavevectors."]}, "run_times": {"this_property": ["Drawing of randomly displaced supercells: 2 s on 4 vCPUs (Intel Xeon).", "r²SCAN single point, 144 runs: from 5 s (30 atoms, 12 k-points) to 17 s (50 atoms, 12 k-points) on 4 vCPUs (AMD EPYC), summing to 24 min.", "r²SCAN single point, 2 runs (50 atoms, 16 k-points): 9 to 11 s each on 16 vCPUs.", "r²SCAN DFPT permittivity and Born charges with their ground state (10 atoms, 100 k-points, further k-points of its own for the field's response): 8 s on 16 vCPUs (Intel Xeon).", "phono3py and FourPhonon, phonon Boltzmann transport with three-phonon scattering and randomly sampled four-phonon processes, after a fit of force constants to given forces (10 atoms, 1,089 three-phonon q-points): 4.8 min on 16 vCPUs (Intel Xeon).", "Together these used 3.0 vCPU-hours."]}}